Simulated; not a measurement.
{"material": "amorphous B₃₄Al₂₅P₂₅Si₁₆ oxide", "family": "silicate glasses and oxynitrides", "design": {"base": "B", "second": "Al", "second_percent": 25, "third": "P", "third_percent": 25, "fourth": "Si", "fourth_percent": 16, "nitrogen": 0}, "nominal_atomic_percent": {"Al": 8.83, "B": 12.01, "O": 64.66, "P": 8.83, "Si": 5.65}, "method": "One cell of this glass, which learned potentials quenched from the melt and DFT then relaxed. One cell's values scatter about the glass's. Springs kept the hot anions from pairing. So fast a quench leaves more disorder than a real glass has, and the composition may really crystallise or unmix. VASP then calculated the cells in r²SCAN+rVV10 at one k-point, without spin. A cell counts as relaxed if no force is over 0.15 eV/Å. A learned potential proposes how the ions follow a strain or a field, and directions in which it slides are pinned. That can leave one cell's modulus a fifth too high. The moduli are Voigt's averages, an upper bound. Neighbours are counted within 1.32 times the cation's usual distance to its three nearest anions, and their means are over the cations. The mean bond length averages each kind of bond's median. The formation energy is from the elements' crystals and molecules, whose runs had their own cutoff and k-meshes, with no correction. The electrons' responses are plain r²SCAN's. The spectrum is of independent electrons on a finer mesh, with the empty bands raised by HSE06's shift. Tauc's line is fitted where α is 30,000 to 200,000 per cm, and no gap is given where it ends well below the cells' lowest transitions. The index is at 633 nm, from ε∞ in a finite field, with that spectrum's dispersion.", "check_against_measurements": {"summary": "Against measurements on dense films and bulk glasses of oxides and oxynitrides, this method's mean error, and its root-mean-square error in a change, were: density 1% low and 5% (45 cases); Young's modulus 18% low and 21% (29 cases); index 1% high and 3% (34 cases); dielectric constant κ 3% low and 37% (76 cases); Tauc gap 13% low and 23% (31 cases, and 1 with no value). Over amorphous materials of all sorts, they were 1% high and 2% for 50 bond lengths, and 1% high and 13% for 53 coordination numbers. No formation energy or thermal conductivity was compared.", "properties": {"density": {"bar": "met", "least_change_taken_as_resolved": "12%"}, "Young's modulus": {"bar": "missed, with an error in a change of 21% (23% among films), against a bar of 11% and 64% for predicting no change", "least_change_taken_as_resolved": "26%"}, "refractive index": {"bar": "missed, with an error in a change of 4.1% among films, against a bar of 3.5% and 19% for predicting no change", "least_change_taken_as_resolved": "7%"}, "dielectric constant κ": {"bar": "missed, with an error in a change of 37% (45% among films), against a bar of 15% and 90% for predicting no change", "least_change_taken_as_resolved": "57%"}, "Tauc gap": {"bar": "missed, with an error in a change of 23%, against a bar of 9% and 39% for predicting no change", "least_change_taken_as_resolved": "26%"}, "mean bond length": {"bar": "missed, with an error in a change of 2.7% among films, against a bar of 2% and 22% for predicting no change", "least_change_taken_as_resolved": "4%"}, "mean coordination number": {"bar": "missed, with an error in a change of 13% (15% among films), against a bar of 10% and 69% for predicting no change", "least_change_taken_as_resolved": "17%"}}}, "atoms_in_the_cell": {"Al": 8, "B": 12, "O": 62, "P": 8, "Si": 6}, "density_g_per_cm3": 2.311, "youngs_modulus_gpa": 40.649, "mean_coordination": 3.706, "mean_bond_length_angstrom": 1.561, "formation_energy_ev_per_atom": -2.68, "bulk_modulus_gpa": 25.06, "shear_modulus_gpa": 16.529, "failures": [], "structure_from_the_learned_potential": {"cubic_cell_side_angstrom": 10.793, "positions_angstrom": {"Al": [[6.091, 1.718, 2.296], [0.931, 7.068, 7.044], [3.583, 4.894, 7.287], [1.291, 5.76, 1.923], [5.234, 9.887, 7.594], [1.377, 2.205, 10.392], [1.442, 1.272, 5.032], [6.986, 2.529, 5.137]], "B": [[9.828, 2.269, 4.029], [3.621, 9.766, 9.957], [6.109, 4.408, 8.829], [5.494, 3.915, 1.702], [2.161, 6.868, 8.883], [9.546, 5.399, 7.451], [5.191, 0.815, 10.384], [0.241, 7.95, 0.4], [5.084, 7.768, 1.151], [2.997, 3.346, 1.517], [2.882, 7.681, 0.183], [10.748, 3.971, 8.956]], "O": [[2.725, 9.012, 10.658], [2.363, 2.286, 0.996], [9.246, 9.801, 9.195], [9.744, 8.482, 4.711], [2.245, 5.958, 7.786], [10.221, 6.296, 6.752], [1.514, 6.39, 3.554], [5.67, 1.709, 4.171], [5.454, 7.227, 4.392], [0.374, 0.836, 10.034], [10.283, 5.431, 1.888], [0.352, 3.632, 10.166], [4.985, 8.315, 6.61], [4.054, 9.418, 8.742], [5.912, 1.3, 0.608], [6.66, 5.579, 9.311], [2.424, 2.321, 8.935], [9.792, 1.752, 2.626], [0.916, 8.761, 3.274], [1.507, 1.341, 6.784], [5.771, 8.423, 2.115], [2.427, 4.562, 1.65], [5.914, 7.419, 0.098], [6.982, 9.719, 8.004], [6.84, 3.295, 9.115], [7.281, 8.802, 4.151], [2.733, 3.484, 6.72], [3.789, 7.438, 1.244], [4.784, 0.223, 6.35], [5.03, 10.117, 3.916], [8.141, 1.078, 8.589], [0.377, 10.613, 4.844], [9.074, 0.269, 0.7], [0.468, 3.385, 7.771], [6.72, 4.329, 5.061], [1.149, 7.747, 8.645], [3.057, 1.056, 4.457], [2.979, 6.721, 9.92], [1.467, 7.829, 5.582], [9.804, 7.249, 0.233], [8.797, 7.373, 2.485], [7.523, 0.611, 2.621], [5.454, 4.989, 0.857], [4.132, 5.957, 5.989], [3.28, 8.252, 3.9], [9.815, 4.947, 8.701], [8.647, 2.428, 4.625], [7.963, 5.719, 0.836], [0.167, 9.273, 0.313], [6.538, 6.416, 6.477], [9.642, 10.068, 2.866], [9.081, 10.363, 6.723], [5.547, 0.994, 9.014], [8.384, 4.852, 6.835], [0.281, 2.453, 4.472], [6.627, 2.138, 6.762], [6.617, 3.397, 2.234], [8.274, 6.278, 4.726], [4.093, 0.066, 10.649], [4.949, 4.41, 8.169], [1.323, 7.227, 0.84], [4.341, 3.174, 1.952]], "P": [[8.365, 10.407, 8.0], [1.941, 7.734, 4.124], [9.227, 6.372, 1.36], [8.947, 0.564, 2.183], [10.599, 9.554, 3.994], [7.483, 5.414, 5.737], [1.818, 2.589, 7.572], [5.167, 7.039, 5.889]], "Si": [[8.45, 7.744, 4.034], [10.172, 10.468, 10.356], [4.549, 0.592, 4.828], [6.741, 1.894, 8.326], [6.486, 5.93, 0.057], [5.696, 8.714, 3.665]]}}, "structure_relaxed_by_dft": {"cubic_cell_side_angstrom": 10.801, "positions_angstrom": {"Al": [[6.095, 1.711, 2.295], [0.93, 7.063, 7.047], [3.586, 4.903, 7.282], [1.3, 5.758, 1.923], [5.246, 9.884, 7.587], [1.386, 2.192, 10.398], [1.437, 1.274, 5.037], [6.985, 2.544, 5.129]], "B": [[9.832, 2.278, 4.039], [3.616, 9.772, 9.952], [6.122, 4.426, 8.83], [5.516, 3.912, 1.696], [2.154, 6.87, 8.893], [9.536, 5.398, 7.474], [5.187, 0.815, 10.384], [0.24, 7.955, 0.404], [5.095, 7.776, 1.151], [3.005, 3.339, 1.515], [2.879, 7.681, 0.186], [10.754, 3.966, 8.976]], "O": [[2.721, 9.013, 10.652], [2.368, 2.275, 0.997], [9.231, 9.816, 9.212], [9.747, 8.498, 4.734], [2.247, 5.962, 7.785], [10.226, 6.29, 6.779], [1.564, 6.393, 3.544], [5.672, 1.719, 4.169], [5.439, 7.242, 4.385], [0.371, 0.835, 10.033], [10.299, 5.445, 1.896], [0.366, 3.625, 10.185], [4.98, 8.325, 6.596], [4.08, 9.409, 8.75], [5.905, 1.281, 0.614], [6.695, 5.589, 9.318], [2.423, 2.317, 8.937], [9.804, 1.735, 2.639], [0.887, 8.737, 3.278], [1.503, 1.35, 6.788], [5.78, 8.435, 2.118], [2.435, 4.556, 1.659], [5.929, 7.427, 0.1], [6.99, 9.718, 7.997], [6.838, 3.298, 9.114], [7.286, 8.805, 4.164], [2.74, 3.484, 6.731], [3.796, 7.453, 1.242], [4.799, 0.222, 6.352], [5.047, 10.141, 3.915], [8.14, 1.071, 8.574], [0.394, 10.617, 4.824], [9.097, 0.268, 0.715], [0.477, 3.392, 7.781], [6.72, 4.343, 5.061], [1.138, 7.748, 8.653], [3.058, 1.064, 4.469], [2.973, 6.713, 9.931], [1.464, 7.809, 5.579], [9.806, 7.259, 0.251], [8.817, 7.372, 2.507], [7.532, 0.609, 2.62], [5.482, 4.99, 0.852], [4.128, 5.966, 5.984], [3.266, 8.306, 3.912], [9.802, 4.922, 8.718], [8.642, 2.448, 4.617], [7.975, 5.736, 0.855], [0.161, 9.279, 0.315], [6.526, 6.432, 6.463], [9.639, 10.072, 2.883], [9.097, 10.35, 6.735], [5.554, 0.996, 9.017], [8.359, 4.872, 6.856], [0.28, 2.459, 4.483], [6.633, 2.155, 6.756], [6.639, 3.386, 2.231], [8.28, 6.285, 4.748], [4.068, 0.081, 10.635], [4.957, 4.45, 8.172], [1.324, 7.228, 0.841], [4.359, 3.169, 1.938]], "P": [[8.369, 10.408, 8.002], [1.945, 7.744, 4.124], [9.238, 6.381, 1.377], [8.956, 0.556, 2.194], [10.602, 9.554, 4.0], [7.477, 5.424, 5.746], [1.818, 2.594, 7.576], [5.156, 7.05, 5.88]], "Si": [[8.46, 7.751, 4.053], [10.177, 10.474, 10.365], [4.553, 0.6, 4.831], [6.742, 1.9, 8.32], [6.508, 5.94, 0.056], [5.702, 8.732, 3.665]]}}, "run_times": ["melt and quench on the learned potential PET-MAD-S 1.6 (with VASP's single points, to correct its pressure), 6 runs (96 to 102 atoms): 6,883 to 9,800 s each on 4 vCPUs (AMD EPYC).", "r²SCAN+rVV10 relaxation in VASP, 6 runs (96 to 102 atoms): 243 to 896 s each on 16 vCPUs (AMD EPYC, Intel Xeon).", "r²SCAN response to a field in VASP, 4 runs (99 to 102 atoms): 795 to 2,041 s each on 16 vCPUs (AMD EPYC, Intel Xeon).", "r²SCAN response to a field in VASP (again, by damped steps, as the Born charges had missed their sum rule), 4 runs (99 to 102 atoms): 911 to 3,360 s each on 16 vCPUs (AMD EPYC, Intel Xeon).", "r²SCAN+rVV10 force constants in VASP, 4 runs (99 to 102 atoms): 542 to 633 s each on 16 vCPUs (AMD EPYC, Intel Xeon).", "r²SCAN+rVV10 elastic constants in VASP, 6 runs (96 to 102 atoms): 881 to 977 s each on 16 vCPUs (AMD EPYC, Intel Xeon).", "HSE06 levels in VASP, 4 runs (99 to 102 atoms): 153 to 226 s each on 16 vCPUs (AMD EPYC, Intel Xeon).", "r²SCAN optical spectrum in VASP, 4 runs (99 to 102 atoms): 445 to 806 s each on 16 vCPUs (AMD EPYC)."]}